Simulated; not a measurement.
{"formula": "Hf3N4", "space_group": "I-43d", "property": "Seebeck coefficient against doping and temperature", "of": {"carriers": "holes"}, "method": {"name": "Boltzmann equation at a constant relaxation time, on HSE06's bands with spin–orbit coupling, as our own script fitted them to its levels and r²SCAN's", "program": "The DFT code and BoltzTraP2 26.3.1"}, "notes": ["BoltzTraP2 interpolated the bands from 42 k-points that symmetry leaves distinct, and misses further points near the edges by about 1 meV.", "Each mass is that of one parabolic band with as many holes and the same conductivity or Seebeck coefficient.", "While one sign of carrier conducts, the coefficient depends on how the relaxation time changes with energy, and not on its length. The second set of values has scattering in proportion to the density of states, which in doped crystals missed measurements by more, nearly always falling short, and sometimes had the wrong sign.", "Doping only moves the Fermi level in the static crystal's bands, which is crude at 10²¹ per cm³. Phonon drag and polarons are left out, and whether the crystal can be so doped or so heated isn't calculated.", "The remaining notes are on the crystal's structure and ground state.", "The measured crystal that matches it was made under high pressure, and may be only metastable at normal pressure.", "A real form can lie above another if it is made at high pressure or temperature. DFT can also misrank two forms, as r²SCAN puts rutile above anatase, and hcp Co above bcc.", "The gap in r²SCAN is typically 20 to 30% too narrow, by our tests.", "With spin–orbit coupling a gap in r²SCAN is usually too narrow, so it needn't be nearer the real one than the gap without."], "caution": "Some of these results are doubtful; see the notes after them.", "structure": {"cell": {"a": 6.708}, "sites": [["Hf", "12a", 0.375, 0, 0.25], ["N", "16c", 0.0649, 0.0649, 0.0649]], "relaxed_in": "r²SCAN", "starting_structure": "a measured one from the Crystallography Open Database"}, "values": {"net_doping_per_cm3": [1e+18, 1e+19, 1e+20, 1e+21], "seebeck_coefficient_microvolt_per_K": {"300 K": [506, 310, 133, 40], "600 K": [600, 403, 214, 82], "900 K": [662, 465, 272, 121]}, "seebeck_coefficient_with_scattering_by_density_of_states_microvolt_per_K": {"300 K": [455, 261, 93, 12], "600 K": [543, 346, 159, 31], "900 K": [596, 398, 206, 55]}, "conductivity_over_relaxation_time_1e18_per_ohm_m_s": {"300 K": [0.038, 0.38, 3.6, 28], "600 K": [0.035, 0.35, 3.4, 28], "900 K": [0.032, 0.32, 3.1, 27]}, "undoped_seebeck_coefficient_microvolt_per_K": {"900 K": -376}, "undoped_seebeck_coefficient_with_scattering_by_density_of_states_microvolt_per_K": {"900 K": -758}, "undoped_conductivity_over_relaxation_time_1e18_per_ohm_m_s": {"900 K": 7.9e-05}, "undoped_carriers_of_each_sign_per_cm3": {"900 K": 830000000000000.0}, "fermi_level_below_the_valence_band_top_eV": {"300 K": [-0.09, -0.03, 0.06, 0.28], "600 K": [-0.23, -0.11, 0.02, 0.27], "900 K": [-0.4, -0.22, -0.03, 0.24]}, "conductivity_mass_in_electron_masses": {"300 K": [0.74, 0.75, 0.78, 0.99], "600 K": [0.81, 0.81, 0.84, 1.0], "900 K": [0.88, 0.88, 0.9, 1.0]}, "seebeck_mass_in_electron_masses": {"300 K": [1.1, 1.1, 1.1, 1.4], "600 K": [1.1, 1.1, 1.2, 1.4], "900 K": [1.2, 1.2, 1.3, 1.5]}, "highest_power_factor_over_relaxation_time_1e10_W_per_m_K2_s": {"300 K": 6.4, "600 K": 19, "900 K": 40}, "doping_at_that_power_factor_per_cm3": {"300 K": 9e+19, "600 K": 1e+21, "900 K": 1e+21}, "seebeck_coefficient_at_that_power_factor_microvolt_per_K": {"300 K": 138, "600 K": 82, "900 K": 121}, "with_a_coefficient_of_at_least_100_microvolt_per_K": {"highest_power_factor_over_relaxation_time_1e10_W_per_m_K2_s": {"600 K": 18}, "doping_at_that_power_factor_per_cm3": {"600 K": 6e+20}, "seebeck_coefficient_at_that_power_factor_microvolt_per_K": {"600 K": 101}}, "gap_of_these_bands_eV": 1.83}, "ground_state": {"method": "r²SCAN", "program": "dft", "energy_above_hull_meV_per_atom": 87, "magnetic_order": "none"}, "notes_on_the_results": {"notes": ["The bands are r²SCAN's, corrected by a fit to HSE06's own levels at 34 k-points. Near the edges the fit misses a point that is left out of it by about 1 meV, on average.", "The bands have a gap of 1.83 eV, against a gap of 1.25 eV in r²SCAN with spin–orbit coupling.", "Within 0.3 eV of their top, the valence bands have maxima at Γ (one valley, shared by 2 bands).", "The undoped values hang on the gap, and the coefficient above all on the assumption that electrons and holes have the same relaxation time. At 900 K they hold only for a perfect crystal, since a real one's defects can outnumber so few carriers. At 900 K the coefficient can be tens of μV/K off, since the sums count no state over 18 kT from the Fermi level. At 300 and 600 K the gap is too wide for the sums to give them.", "The highest power factor is sought among the dopings of 10¹⁷ to 10²¹ per cm³ that give the coefficient the carriers' own sign, and leave the Fermi level within 0.5 eV of the gap. At 600 and 900 K it is still rising at one of those limits. At 600 K its coefficient is under 100 μV/K in size, so the carriers' own conduction of heat would leave a poor thermoelectric.", "The remaining notes are on the crystal's structure and ground state.", "The crystal lies 87 meV per atom above another structure of this formula, one from OQMD in space group C2/m."], "on_the_method": {"known_error": "In our only tests with gaps over 1 eV in r²SCAN, on three oxides and TiCoSb, whose gaps reach 2.2 eV, it fell short of all 14 measured coefficients, typically by a third."}}, "run_times": {"this_property": ["r²SCAN+SOC single point with band energies, 2 runs (14 atoms, 4×4×4 k-mesh): 14 s (bands at 20 k-points) and 25 s (bands at 31 k-points) on 16 vCPUs (AMD EPYC).", "r²SCAN+SOC single point with band energies, 2 runs (14 atoms, 4×4×4 k-mesh): 26 s (bands at 4 k-points) and 32 s (bands at 11 k-points) on 4 vCPUs (AMD EPYC).", "Gaussian-process model of a hybrid's correction to the bands, 3 runs: 1 to 2 s each on 4 vCPUs, summing to 4 s.", "HSE06+SOC single point with band energies, 3 runs (14 atoms, 3×3×3 k-mesh, light settings): from 2.7 min (bands at 9 k-points) to 4.0 min (bands at 12 k-points) on 16 vCPUs (AMD EPYC), summing to 9.8 min.", "BoltzTraP2, band interpolation and Boltzmann transport (14 atoms, 18 bands, 42 irreducible k-points): 6 s on 4 vCPUs (Intel Xeon).", "BoltzTraP2, band interpolation and search for valleys (14 atoms, 18 bands, 42 irreducible k-points): 3 s on 4 vCPUs (Intel Xeon).", "Together these used 2.9 vCPU-hours."]}}